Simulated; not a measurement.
{"formula": "Ba5Ti2As6", "space_group": "Pbam", "property": "refractive index and optical absorption", "method": {"name": "r²SCAN+rVV10 by independent particles, moved to HSE06's gap, without excitons, local fields, phonons or spin–orbit coupling", "program": "dft", "known_error": "In our tests on 54 crystals with direct gaps over 1.2 eV, it missed the refractive index measured below the gap by 3% on average, while Abbe numbers were about a quarter too high, and absorption near the edge was often only half the measured."}, "notes": ["Coordinates of k are in the reciprocal axes of the conventional cell."], "caution": "The crystal's structure or ground state is in some doubt; see the notes after the results.", "values": {"refractive_index_at_long_wavelengths": 3.08, "electronic_permittivity": 9.46, "refractive_index_at_589_nm": 3.59, "refractive_index_at_589_nm_by_polarisation": {"along a": 3.53, "along b": 3.71, "along c": 3.53}, "birefringence_at_long_wavelengths": 0.233, "birefringence_at_589_nm": 0.187, "abbe_number": null, "onset_of_direct_absorption_at_1_per_μm_eV": 1.31, "onset_above_band_gap_eV": 0.47, "onset_of_direct_absorption_at_10_per_μm_eV": 1.56, "direct_absorption_at_589_nm_per_μm": 19, "efficiency_of_an_ideal_solar_cell_0.5_μm_thick_by_direct_absorption_percent": 18.1}, "structure": {"cell": {"a": 12.663, "b": 14.976, "c": 4.363}, "sites": [["Ba", "2a", 0, 0, 0], ["Ba", "4g", 0.0764, 0.2462, 0], ["Ba", "4g", 0.1629, 0.4995, 0], ["Ti", "4h", 0.1761, 0.7103, 0.5], ["As", "4g", 0.1746, 0.8026, 0], ["As", "4h", 0.0195, 0.6193, 0.5], ["As", "4h", 0.1731, 0.1006, 0.5]], "relaxed_in": "r²SCAN+rVV10", "starting_structure": "a calculated one from the Alexandria database"}, "ground_state": {"method": "r²SCAN+rVV10", "program": "dft", "energy_above_hull_meV_per_atom": 78, "magnetic_order": "none"}, "notes_on_the_results": {"notes": ["Every transition is moved up by 0.34 eV, which makes the least direct gap 1.24 eV, as in HSE06. The band gap in HSE06 is 0.84 eV, and without phonons nothing is absorbed between the two.", "The transition across r²SCAN+rVV10's least direct gap, at the zone-boundary point k = (0, 0, 0.5), is forbidden or nearly so: its Kane energy 2|p|²/m is under 0.01 eV. The first transition at that point whose mean Kane energy is 1 eV or more lies 1.28 eV higher.", "The polarisations' onsets lie close together: their spread, from where one reaches 1 per μm to where all do, is 0.04 eV.", "Up to 8 eV, the mean ε₂, smoothed by 0.1 eV, has peaks of 9.9 at 2.5 eV, 8.5 at 3.7 eV and 7.7 at 5.9 eV.", "Light of 589 nm lies above the direct gap, so the index there is the real part of a complex one, which we haven't tested and which can change fast with the wavelength. The mean index doesn't rise from 656 nm to 486, where it is 3.53 and 3.27, so it has no Abbe number.", "Sunlight (AM1.5G) offers 52.4 mA/cm² above the band gap of 0.84 eV, of which a film 500 nm thick on a mirror, with no reflection at its front, absorbs 35.8 by direct transitions. With only the radiative loss of a perfect absorber with that gap, a film's efficiency would be 18.1%. With so indirect a gap a real film also absorbs with a phonon's help, as silicon does, and could be far more efficient.", "The onsets share the error of HSE06's gap. In our tests on 27 semiconductors to which it gave under 1 eV, HSE06 missed the measured gap by 0.2 eV on average.", "The remaining notes are on the crystal's structure and ground state.", "At its size, the gap in r²SCAN+rVV10 is typically 20 to 40% too narrow, by our tests, and can be under half the real one."]}, "run_times": {"this_property": ["HSE06 single point with band energies (26 atoms, 10 k-points, bands at 6 k-points): 64 s on 32 vCPUs (Intel Xeon).", "r²SCAN+rVV10 single point with independent-particle optics (26 atoms, 48 k-points, 377 bands, k·p interpolation between the k-points): 66 s on 16 vCPUs (AMD EPYC).", "r²SCAN+rVV10 single point with independent-particle optics (26 atoms, 48 k-points, 1 k-point for the optics, 112 empty bands): 80 s on 16 vCPUs (Intel Xeon).", "Together these used 73 vCPU-minutes."]}}